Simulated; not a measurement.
{"formula": "Rh3AgIn4", "space_group": "R-3m", "property": "plasma frequency and Fermi velocity", "method": {"name": "r²SCAN", "program": "The DFT code and BoltzTraP2 26.3.1", "known_error": "In our tests on 28 metals, its plasma frequencies missed the measured ones by 13% in the median and were mostly too high, most of all in the magnets Fe and FeSn, at 1.7 and 2.6 times the measured."}, "notes": ["BoltzTraP2 interpolated the bands from 1030 irreducible k-points. The sums over the Fermi surface are at 300 K, without spin–orbit coupling. The plasma frequency is Drude's, unscreened. All electrons are taken to have one mean free path λ, which isn't calculated. Correlations that make electrons heavier are left out."], "values": {"plasma_frequency_eV": 4.35, "rms_fermi_velocity_1e5_m_per_s": 6.36, "resistivity_times_mean_free_path_1e-16_ohm_m2": 17.4, "lowest_plasma_frequency_eV": 2.81, "highest_plasma_frequency_eV": 4.94, "resistivity_times_mean_free_path_along_best_axis_1e-16_ohm_m2": 13.7, "resistivity_times_mean_free_path_along_worst_axis_1e-16_ohm_m2": 38.5}, "structure": {"cell": {"a": 4.58, "c": 22.651}, "sites": [["Rh", "3a", 0, 0, 0], ["Rh", "6c", 0, 0, 0.2499], ["Ag", "3b", 0, 0, 0.5], ["In", "6c", 0, 0, 0.122], ["In", "6c", 0, 0, 0.372]], "relaxed_in": "r²SCAN", "starting_structure": "a calculated one from the Alexandria database"}, "ground_state": {"method": "r²SCAN", "program": "dft", "energy_above_hull_meV_per_atom": 79, "magnetic_order": "none"}, "notes_on_the_results": {"notes": ["The plasma frequency is 4.94 eV in the ab plane and 2.81 along c, with a root mean square of 4.35. On their own k-mesh, these sums have 0.31 states per eV and atom at the Fermi level.", "The resistivity times λ is 13.7 × 10⁻¹⁶ Ω m² in the ab plane and 38.5 along c, with a harmonic mean of 17.4."]}, "run_times": {"this_property": ["r²SCAN single point with band energies, 2 runs (8 atoms, 392 k-points): 13 s (bands at 58 k-points) and 18 s (bands at 144 k-points) on 4 vCPUs (AMD EPYC).", "r²SCAN single point with band energies, 5 runs (8 atoms, 392 k-points): from 12 s (bands at 320 k-points) to 21 s (bands at 1,030 k-points) on 16 vCPUs, summing to 76 s.", "BoltzTraP2, band interpolation and Boltzmann transport, 4 runs (8 atoms): from 8 s (5 bands, 58 irreducible k-points) to 22 s (6 bands, 1,030 irreducible k-points) on 4 vCPUs (AMD EPYC), summing to 49 s.", "Together these used 26 vCPU-minutes."]}}